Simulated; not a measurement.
{"formula": "SrTa4O11", "space_group": "P6_322", "property": "surface energy and band edges", "of": {"face": "(1 0 -1 2)", "termination": "O, with Ta2O at 0.17 Å, O at 0.34 Å and 5 O at 0.61 Å beneath it as cut"}, "method": {"name": "r²SCAN on a slab, with HSE06 for the band edges that are marked so", "program": "dft", "known_error": "In our tests on ten faces, ionisation energies were on average 0.4 eV off in HSE06 and 0.8 in r²SCAN, and up to 1.1 and 1.7 too low (MgO), and seven faces' affinities 0.3 and 0.4 eV off on average, and up to 0.9 and 1.2; the surface energy is untested."}, "notes": ["The band edges are the crystal's own, and leave out the face's states in the gap.", "The cut breaks 13.6 Ta–O (1.96 to 2.50 Å) and 3.9 Sr–O (2.52 to 2.67 Å) bonds per nm², for the two new faces together.", "The slab is bare and stoichiometric. A learned potential (PET-OMat) chose its cut and starting positions, from which r²SCAN relaxed it, with its middle held. A reconstruction may have been missed.", "The remaining notes are on the crystal's structure and ground state.", "In a wide-gap oxide of Ti, V, Nb, Ta, Mo or W, the gap in r²SCAN is typically 0 to 15% below the measured edge of absorption, by our tests.", "With spin–orbit coupling a gap in r²SCAN is usually too narrow, so it needn't be nearer the real one than the gap without."], "caution": "Some of these results are doubtful; see the notes after them.", "values": {"surface_energy_J_per_m2": 1.23, "ionisation_energy_eV": 7.14, "electron_affinity_eV": 3.09, "ionisation_energy_hse06_eV": 7.88, "electron_affinity_hse06_eV": 2.78, "gap_at_face_eV": 3.28, "filled_surface_states_above_valence_top_eV": 0.27, "empty_surface_states_below_conduction_bottom_eV": 0.5, "tensile_surface_stress_averaged_over_directions_N_per_m": 0.4, "outer_atoms_move_out_from_slab_middle_A": {"O": -0.11}}, "structure": {"cell": {"a": 6.263, "c": 12.356}, "sites": [["Sr", "2c", "1/3", "2/3", 0.25], ["Ta", "2d", "1/3", "2/3", 0.75], ["Ta", "6g", 0.6433, 0, 0], ["O", "4f", "1/3", "2/3", 0.0342], ["O", "6g", 0.2448, 0, 0], ["O", "12i", 0.0624, 0.4343, 0.6542]], "relaxed_in": "r²SCAN", "starting_structure": "a measured one from the Crystallography Open Database", "slab": {"atoms": 160, "thickness_A": 20.4, "surface_cell": {"a": 6.26, "b": 16.44, "gamma": 90.0}}}, "ground_state": {"method": "r²SCAN", "program": "dft", "energy_above_hull_meV_per_atom": 0, "magnetic_order": "none"}, "notes_on_the_results": {"notes": ["Relaxing forms new Ta–O bonds of 2.05 Å in place of severed ones.", "It moves O atoms by up to 2.0 Å, so the values are of a face that has rearranged, and may no longer end as it was cut.", "The values leave out spin–orbit coupling, which takes the crystal's gap from 4.05 to 3.84 eV, and can move both band edges.", "Another cut of this face, which the learned potential puts about as low or lower, wasn't calculated to the end or failed a check."]}, "run_times": {"this_property": ["The learned potential PET-OMat, first guess at the structure, which DFT may not use (32 atoms): 7 s on 4 vCPUs (AMD EPYC).", "The learned potential PET-OMat, screening and relaxations of candidate slabs, 5 runs: from 3.7 min (at most 128 atoms, 1 face) to 11 min (at most 200 atoms, 4 faces) on 16 vCPUs, summing to 33 min.", "r²SCAN relaxation in a fixed cell, 8 runs (cell with vacuum): from 3.4 min (64 atoms, 6 k-points, 5 steps) to 59 min (192 atoms, 4 k-points, 9 steps) on 16 vCPUs (AMD EPYC), summing to 2.8 h.", "r²SCAN single point, 13 runs: from 25 s (96 atoms, 2 k-points, cell with vacuum) to 20 min (160 atoms, 8 k-points, cell with vacuum) on 16 vCPUs, summing to 81 min.", "r²SCAN single point, 5 runs: from 30 s (32 atoms, 40 k-points) to 40 s (32 atoms, 48 k-points) on 4 vCPUs (AMD EPYC), summing to 2.9 min.", "r²SCAN single point, 2 runs (160 atoms, 36 k-points, cell with vacuum): 37 to 38 min each on 32 vCPUs (AMD EPYC).", "r²SCAN single point with band energies, 4 runs (cell with vacuum): from 7.1 min (96 atoms, 8 k-points, bands at 14 k-points) to 37 min (192 atoms, 4 k-points, bands at 12 k-points) on 16 vCPUs (AMD EPYC), summing to 93 min.", "r²SCAN single point with band energies, 2 runs (32 atoms, bands at 1 k-point): 11 s (18 k-points) and 12 s (32 k-points) on 4 vCPUs (AMD EPYC).", "HSE06 single point with band energies (32 atoms, 18 k-points, bands at 4 k-points): 3.6 min on 16 vCPUs (Intel Xeon).", "HSE06 single point (64 atoms, 2 k-points, cell with vacuum): 8.1 min on 16 vCPUs (AMD EPYC).", "HSE06 single point, 2 runs (2 k-points, cell with vacuum): 14 min (96 atoms) and 42 min (128 atoms) on 32 vCPUs (AMD EPYC).", "Together these used 173 vCPU-hours.", "These runs were for 6 cuts of its faces together."]}}